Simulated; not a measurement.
{"material": "amorphous SiO₂/largely crystalline HfO₂ with an oxide layer of 50% Ac and 50% P", "family": "dipole layers between amorphous silica and largely crystalline hafnia", "design": {"dopant": "P", "codopant": "Ac", "share": 50}, "added_cations_1e14_per_cm2": {"Ac": 3.63, "P": 3.63}, "method": "Learned potentials made this structure. NEP89 quenched the two films, and PET-MAD relaxed them, and then, with every mass set to 25 u, melted the middle of the stack at 5000 K, held it at 3200 K for 4.5 ps, cooled it to 1400 K in 9 ps and then to 100 K, and relaxed it. r²SCAN at 500 eV (PAW, Γ point, dipole correction) then relaxed it for up to 12 steps, towards 0.12 eV/Å. Atoms tagged 0 stayed where the potentials put them, and those tagged 2 moved as one body. The undoped stacks' and crystalline oxides' values were calculated beforehand in the DFT code, with the same PAW files. A threshold shift is the vacuum step of a blank, which is the same stack with a layer of HfO₂, less this stack's. In trials with P alone, no chain of bonds joined the silica to the hafnia in 3 of 16 cells. The shift of such a cell is that of two separate faces with the oxide between them, and not of a bonded gate stack.", "check_against_measurements": "This method missed its check: for six elements, differences between mean shifts were 0.32 V off, where 0.25 was allowed and predicting no change gives 0.44. That supports a large change's direction, and not its size. The other quantities are unchecked. No measured shift was compared for Ac. No measured shift was compared for P.", "limits": "There is no silicon channel, gate metal or fixed charge, and the layer was put at the interface by hand. The potentials have no explicit long-range electrostatics. PET-MAD's energies favour large dipoles more than r²SCAN's do, so it probably exaggerates differences between layers. The slab's free faces can set its gap. The melt's height is fixed by an assumed volume for each oxide, which the added thickness mostly repeats.", "note": "This is one small glass. Its step scatters from glass to glass by 0.6 to 1.2 V, depending on the layer, so only the mean of many is a prediction. A state's shares are as the DFT code divides it among the atoms, and another division would give other shares.", "zero_of_the_shifts": "The blank only adds HfO₂ to HfO₂, which should shift nothing, yet its vacuum step lies 0.26 ± 0.05 V from that of the stack with no layer, for an unknown cause. So the zero of these shifts is unsure by about that much, and those from the blank were mostly more negative than the measured ones.", "threshold_shift_of_all_cells_V": {"mean": -0.328, "standard_error": 0.091, "cells": 127, "mean_from_the_stack_with_no_layer": -0.067}, "r2SCAN": {"vacuum_step_hafnia_less_silica_eV": -0.737, "slab_gap_eV": 4.327, "highest_filled_state_shares": {"O": 0.96, "Si": 0.0, "Hf": 0.04, "P": 0.0, "Ac": 0.0}, "lowest_empty_state_shares": {"O": 0.44, "Si": 0.0, "Hf": 0.48, "P": 0.0, "Ac": 0.08}, "threshold_shift_V": -1.262, "largest_force_left_eV_per_angstrom": 0.051, "dopants": {"Ac": {"effective_coordination_number": 5.41, "oxygen_bond_angstrom": 2.516, "share_of_its_oxygens_on_Si": 0.26, "share_of_its_oxygens_on_Hf": 0.57}, "P": {"effective_coordination_number": 3.95, "oxygen_bond_angstrom": 1.539, "share_of_its_oxygens_on_Si": 0.19, "share_of_its_oxygens_on_Hf": 0.5}}, "Si_O_Si_bridges": 44, "oxygens_on_one_Si": 8, "O_O_bonds": 0}, "HSE06_on_that_structure": {"vacuum_step_hafnia_less_silica_eV": -0.817, "slab_gap_eV": 5.326}, "structure_from_the_learned_potentials": {"cell_angstrom": [10.5, 10.5, 30.0], "elements": "O O O O Si O O Si O O O Si O O Si O O Si O O O O O O O O O O Si O Si O Si O O Si O Si O O O O Si O Si O O Si O O Si Si Si O O Si O O O O O Si Si O Si Si O Si Si Si O O O O O O O O O O O Hf Hf O Hf Hf O O O O O O O O O O O O O Hf O Hf O Hf O O O Hf O O O O Hf O O O O O Hf O Hf O Hf Hf Hf Hf Hf Hf Hf Hf O O O Hf Hf O O Hf O O O Hf O Hf O O P O P Ac O O Ac P O Ac O O P O Ac O O O O O O O", "tags": "101111010100111100110011010010011000100010010101010101110000000101001001112111112221212111222121222222121211122211112212112111112122122222221112111111111111111111111111", "positions_angstrom": [[3.856, 1.578, 10.06], [8.316, 8.392, 5.351], [4.941, 9.015, 12.846], [1.973, 0.884, 11.967], [2.999, 2.126, 11.37], [0.133, 5.127, 11.882], [6.318, 6.711, 5.172], [5.917, 9.063, 11.514], [1.421, 1.264, 5.426], [5.873, 10.357, 10.522], [6.534, 1.057, 5.851], [5.37, 5.598, 5.864], [3.64, 9.546, 9.977], [4.266, 5.508, 9.736], [8.882, 9.036, 11.391], [1.942, 3.387, 10.97], [9.181, 1.003, 5.492], [1.27, 0.757, 8.723], [7.444, 9.112, 12.136], [10.278, 2.423, 12.091], [0.269, 9.429, 5.627], [5.67, 9.144, 5.659], [9.638, 7.679, 11.972], [3.058, 7.53, 8.555], [2.613, 5.385, 7.467], [6.073, 5.33, 11.568], [7.86, 4.992, 8.028], [8.038, 2.604, 7.209], [4.758, 6.237, 11.102], [3.978, 0.631, 5.627], [2.709, 4.539, 6.083], [8.94, 6.088, 10.068], [2.402, 8.581, 9.587], [3.137, 3.019, 6.38], [5.168, 0.045, 7.924], [8.206, 8.943, 8.251], [0.591, 1.465, 9.966], [0.126, 0.5, 6.01], [1.202, 4.577, 5.49], [2.591, 0.856, 7.796], [3.922, 2.658, 12.528], [9.595, 8.329, 7.672], [6.825, 8.054, 5.933], [3.716, 6.192, 12.329], [2.78, 1.459, 6.295], [1.289, 9.659, 9.112], [8.992, 4.563, 5.689], [9.351, 6.106, 11.633], [10.44, 6.802, 5.698], [2.834, 2.006, 15.266], [10.389, 5.257, 6.171], [0.401, 1.024, 11.527], [3.793, 6.082, 8.308], [3.352, 10.024, 14.908], [9.828, 3.756, 9.837], [5.293, 8.117, 14.189], [3.939, 5.173, 5.195], [8.042, 10.459, 7.686], [7.034, 8.044, 7.562], [0.086, 0.824, 7.622], [4.993, 6.322, 7.264], [9.786, 8.22, 6.057], [7.77, 4.099, 6.679], [8.45, 8.977, 9.843], [9.235, 4.966, 8.898], [4.629, 0.206, 9.494], [6.305, 4.276, 6.02], [5.329, 0.082, 6.301], [0.325, 3.658, 11.131], [7.97, 1.132, 6.574], [10.423, 5.112, 7.806], [1.838, 7.85, 10.88], [10.057, 1.653, 19.111], [2.088, 3.578, 21.041], [5.837, 7.13, 24.774], [4.446, 7.577, 17.622], [2.321, 2.0, 19.132], [4.805, 3.385, 21.147], [10.043, 0.115, 21.206], [9.981, 7.128, 21.095], [8.6, 1.879, 23.011], [1.88, 8.876, 24.4], [4.466, 0.127, 23.301], [0.059, 5.466, 19.057], [9.714, 3.629, 23.301], [3.513, 7.093, 19.372], [5.878, 5.374, 22.818], [6.272, 6.873, 13.587], [5.494, 7.67, 10.767], [9.868, 7.181, 16.876], [8.279, 7.125, 24.826], [3.027, 0.127, 24.824], [3.351, 5.377, 23.012], [6.111, 8.838, 15.316], [0.586, 7.129, 24.772], [2.598, 8.896, 18.937], [5.837, 3.626, 24.776], [0.63, 8.875, 22.815], [3.028, 3.626, 24.828], [1.879, 5.376, 24.4], [8.279, 0.126, 24.824], [7.132, 8.876, 24.401], [7.941, 6.008, 18.71], [1.88, 1.874, 24.4], [4.861, 7.454, 20.762], [0.628, 5.377, 22.814], [10.254, 9.081, 19.131], [0.977, 8.968, 20.744], [7.882, 0.04, 17.615], [3.35, 1.878, 23.012], [8.602, 8.876, 23.011], [8.599, 5.378, 23.01], [3.076, 8.581, 16.538], [7.747, 8.52, 19.59], [2.023, 7.205, 20.84], [5.456, 9.915, 18.791], [8.278, 3.628, 24.828], [5.878, 1.869, 22.818], [6.13, 9.061, 20.653], [0.627, 1.868, 22.816], [3.417, 0.266, 19.294], [2.697, 5.299, 19.325], [7.13, 1.875, 24.402], [9.444, 7.147, 19.152], [6.281, 1.15, 17.644], [3.596, 3.544, 19.583], [0.82, 1.925, 20.677], [8.788, 0.09, 19.504], [4.465, 3.628, 23.304], [5.997, 1.743, 20.789], [3.028, 7.126, 24.826], [5.878, 8.874, 22.818], [2.06, 0.156, 20.82], [9.716, 0.128, 23.299], [7.131, 5.376, 24.402], [3.35, 8.877, 23.011], [0.587, 3.629, 24.77], [4.466, 7.129, 23.301], [5.838, 0.128, 24.774], [0.587, 0.127, 24.772], [7.396, 1.96, 19.366], [1.058, 5.313, 20.776], [4.829, 1.868, 19.0], [9.716, 7.127, 23.299], [3.096, 0.165, 17.147], [10.014, 3.644, 21.053], [3.573, 0.801, 15.747], [6.67, 3.184, 17.165], [6.677, 5.491, 12.992], [6.835, 7.791, 17.251], [4.687, 0.16, 21.096], [1.133, 8.645, 15.614], [2.032, 7.975, 13.1], [0.687, 7.195, 16.09], [5.229, 4.655, 18.646], [8.84, 3.793, 18.706], [6.288, 5.567, 16.5], [5.08, 1.067, 15.991], [5.629, 4.383, 17.172], [0.77, 6.355, 14.812], [3.684, 4.174, 14.21], [1.909, 6.901, 17.025], [6.196, 4.393, 13.868], [8.212, 5.556, 12.715], [3.883, 7.516, 14.813], [9.964, 10.22, 11.769], [4.357, 3.938, 16.458], [7.336, 0.15, 21.044]]}, "structure_after_r2SCAN": {"cell_angstrom": [10.5, 10.5, 30.0], "elements": "O O O O Si O O Si O O O Si O O Si O O Si O O O O O O O O O O Si O Si O Si O O Si O Si O O O O Si O Si O O Si O O Si Si Si O O Si O O O O O Si Si O Si Si O Si Si Si O O O O O O O O O O O Hf Hf O Hf Hf O O O O O O O O O O O O O Hf O Hf O Hf O O O Hf O O O O Hf O O O O O Hf O Hf O Hf Hf Hf Hf Hf Hf Hf Hf O O O Hf Hf O O Hf O O O Hf O Hf O O P O P Ac O O Ac P O Ac O O P O Ac O O O O O O O", "tags": "101111010100111100110011010010011000100010010101010101110000000101001001112111112221212111222121222222121211122211112212112111112122122222221112111111111111111111111111", "positions_angstrom": [[3.983, 1.63, 10.044], [8.316, 8.392, 5.351], [5.272, 9.031, 12.816], [2.128, 1.005, 11.931], [3.129, 2.276, 11.32], [0.398, 5.252, 11.688], [6.318, 6.711, 5.172], [6.159, 9.124, 11.433], [1.421, 1.264, 5.426], [5.98, 10.408, 10.46], [6.534, 1.057, 5.851], [5.37, 5.598, 5.864], [3.703, 9.569, 10.002], [4.389, 5.57, 9.719], [9.063, 9.138, 11.345], [2.05, 3.433, 10.76], [9.181, 1.003, 5.492], [1.27, 0.757, 8.723], [7.645, 9.274, 12.096], [10.475, 2.556, 12.09], [0.269, 9.429, 5.627], [5.67, 9.144, 5.659], [9.775, 7.772, 11.888], [3.058, 7.531, 8.578], [2.613, 5.385, 7.467], [6.368, 5.377, 11.421], [7.86, 4.992, 8.028], [8.038, 2.604, 7.209], [5.032, 6.296, 11.032], [3.978, 0.631, 5.627], [2.709, 4.539, 6.083], [9.071, 6.186, 9.971], [2.446, 8.593, 9.638], [3.137, 3.019, 6.38], [5.168, 0.045, 7.924], [8.206, 8.943, 8.251], [0.637, 1.514, 9.946], [0.126, 0.5, 6.01], [1.202, 4.577, 5.49], [2.591, 0.856, 7.796], [3.991, 2.912, 12.466], [9.595, 8.329, 7.672], [6.825, 8.054, 5.933], [4.086, 6.328, 12.324], [2.78, 1.459, 6.295], [1.33, 9.67, 9.142], [8.992, 4.563, 5.689], [9.61, 6.216, 11.498], [10.44, 6.802, 5.698], [3.801, 2.196, 15.393], [10.389, 5.257, 6.171], [0.546, 1.136, 11.528], [3.793, 6.082, 8.308], [4.335, 10.241, 14.97], [9.824, 3.774, 9.851], [5.902, 8.193, 14.133], [3.939, 5.173, 5.195], [8.042, 10.459, 7.686], [7.034, 8.044, 7.562], [0.086, 0.824, 7.622], [4.993, 6.322, 7.264], [9.786, 8.22, 6.057], [7.77, 4.099, 6.679], [8.533, 9.049, 9.82], [9.235, 4.966, 8.898], [4.686, 0.233, 9.503], [6.305, 4.276, 6.02], [5.329, 0.082, 6.301], [0.465, 3.744, 11.041], [7.97, 1.132, 6.574], [10.423, 5.112, 7.806], [1.942, 7.907, 10.971], [11.248, 2.054, 19.013], [3.303, 3.962, 20.938], [7.118, 7.537, 24.692], [5.447, 7.896, 17.579], [3.534, 2.354, 19.064], [6.033, 3.79, 21.044], [11.258, 0.511, 21.105], [11.198, 7.563, 21.028], [9.881, 2.286, 22.93], [3.161, 9.283, 24.318], [5.747, 0.534, 23.219], [1.166, 5.868, 18.995], [10.995, 4.036, 23.219], [4.721, 7.455, 19.434], [7.159, 5.781, 22.736], [6.699, 6.923, 13.385], [5.751, 7.739, 10.658], [10.682, 7.646, 16.835], [9.56, 7.532, 24.744], [4.308, 0.534, 24.743], [4.632, 5.784, 22.931], [6.922, 8.905, 15.083], [1.868, 7.536, 24.69], [3.732, 9.217, 19.012], [7.118, 4.033, 24.694], [1.91, 9.282, 22.733], [4.309, 4.033, 24.746], [3.16, 5.783, 24.318], [9.56, 0.533, 24.742], [8.413, 9.283, 24.32], [9.028, 6.394, 18.666], [3.161, 2.282, 24.318], [6.11, 7.833, 20.77], [1.909, 5.784, 22.732], [11.442, 9.457, 19.033], [2.177, 9.323, 20.646], [9.022, 0.385, 17.504], [4.632, 2.285, 22.93], [9.883, 9.283, 22.929], [9.88, 5.785, 22.928], [3.986, 8.816, 16.584], [8.929, 8.911, 19.497], [3.237, 7.542, 20.854], [6.611, 10.234, 18.73], [9.559, 4.035, 24.746], [7.159, 2.276, 22.736], [7.353, 9.459, 20.574], [1.908, 2.275, 22.734], [4.603, 0.612, 19.281], [3.881, 5.684, 19.231], [8.411, 2.282, 24.32], [10.529, 7.549, 19.109], [7.421, 1.494, 17.552], [4.8, 3.918, 19.48], [2.023, 2.308, 20.582], [10.0, 0.486, 19.378], [5.746, 4.035, 23.222], [7.223, 2.15, 20.7], [4.309, 7.533, 24.744], [7.16, 9.282, 22.736], [3.262, 0.537, 20.789], [10.997, 0.535, 23.217], [8.412, 5.784, 24.32], [4.632, 9.284, 22.929], [1.868, 4.036, 24.688], [5.747, 7.536, 23.22], [7.119, 0.535, 24.692], [1.868, 0.534, 24.69], [8.574, 2.335, 19.222], [2.236, 5.68, 20.672], [6.018, 2.2, 18.942], [10.997, 7.534, 23.217], [4.141, 0.392, 17.204], [11.242, 4.031, 20.988], [4.599, 1.005, 15.805], [7.727, 3.488, 16.962], [7.022, 5.519, 12.83], [7.9, 8.144, 17.097], [5.926, 0.562, 21.038], [1.987, 9.011, 15.568], [2.712, 8.334, 13.103], [1.516, 7.604, 16.079], [6.426, 4.974, 18.523], [9.96, 4.205, 18.54], [7.36, 5.877, 16.325], [6.106, 1.269, 15.995], [6.7, 4.705, 17.016], [1.559, 6.681, 14.86], [4.142, 4.391, 14.297], [2.673, 7.3, 17.08], [6.563, 4.438, 13.733], [8.545, 5.516, 12.556], [4.552, 7.648, 14.884], [10.107, 10.338, 11.75], [5.356, 4.288, 16.424], [8.56, 0.552, 20.925]]}, "run_times": ["melt and quench of 2 cells with the learned potential PET-MAD, 64 runs (168 atoms): 2,144 to 7,727 s each on 4 vCPUs (AMD EPYC, Intel Xeon).", "r²SCAN relaxation, 127 runs (168 atoms): 392 to 2,006 s each on 16 vCPUs (AMD EPYC, Intel Xeon).", "HSE06 single point, 4 runs (168 atoms): 931 to 1,715 s each on 16 vCPUs (AMD EPYC, Intel Xeon)."]}